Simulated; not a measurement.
{"formula": "C4H16As2N2O8", "space_group": "P2_1/c", "property": "relaxed structure and formation energy", "method": {"name": "r²SCAN+rVV10", "program": "dft", "known_error": "On molecular and organic crystals with hydrogen in our tests, none with a Hubbard U, it put 14 formation energies 0.1 eV per atom below their measured enthalpies, and made volumes 5% too small, on average. Its competing phases and elements may have used any of our builds. Put on one zero, their energies agreed within 0.13 meV per atom in nine of ten, but about one magnetic run in fifty ended in another state."}, "notes": ["The hull is built from a list of measured and predicted phases of these elements, in the same method. Most of those were relaxed by a learned potential and then loosely by DFT, which in a few left the potential's cell as it was.", "The formation energy leaves out zero-point energy, which matters with so much hydrogen, and in our tests those of compounds rich in N–H bonds lay 0.06 to 0.19 eV per atom below their measured enthalpies.", "The cohesive energy is relative to free atoms, and not to free molecules.", "An organic compound can lie far above the hull and still keep, since its bonds change only over high barriers.", "The groups are judged by their atoms' distances, and leave out bonds to metals.", "A label such as C1 counts that element's sites, in the structure's order.", "Our list of phases has no other structure of this formula, so none was compared.", "In a crystal of molecules, the gap in r²SCAN+rVV10 was typically 35 to 45% narrower than by G₀W₀ in our tests."], "values": {"formation_energy_eV_per_atom": -0.696, "energy_above_hull_meV_per_atom": 134, "cohesive_energy_eV_per_atom": 4.03, "band_gap_eV": 5.1, "gap_is_direct": false, "least_direct_gap_eV": 5.14, "density_g_per_cm3": 2.29, "volume_Å3_per_atom": 8.39, "magnetic_order": "none", "covalent_groups_of_non_metals_per_formula_unit": {"C4H12N2": 1, "H2AsO4": 2}, "dimensions_of_bonding": 0, "is_polar": false, "nearest_neighbours_Å": {"H–O": 1.01, "H–N": 1.05, "C–H": 1.09, "As–O": 1.66}, "neighbours": {"C1 and C2": "2 H at 1.09 Å (108 to 110° apart), 1 N at 1.49 Å and 1 C at 1.51 Å (N–C–C 110 to 112°)", "H1, H5, H6 and H7": "1 C at 1.09 Å", "H2 and H3": "1 N at 1.05 Å, facing 1 O at 1.66 to 1.72 Å (N–H···O 161 to 169°)", "H4 and H8": "1 O at 1.01 to 1.02 Å, facing 1 O at 1.53 to 1.62 Å (O–H···O 164 to 179°)", "As": "4 O at 1.66 to 1.74 Å [AsO₄ tetrahedron, angles 102 to 116°]", "O1": "2 H at 1.62 and 1.66 Å (bonded to other atoms) and 1 As at 1.66 Å", "O2 and O4": "1 H at 1.01 to 1.02 Å and 1 As at 1.72 to 1.74 Å", "O3": "1 H at 1.53 Å (bonded to another atom) and 1 As at 1.67 Å", "N": "2 H at 1.05 Å (109° apart) and 2 C at 1.49 Å (C–N–C 111°)"}, "lowest_mixture_of_other_formulas": [{"formula": "(NH4)4(CO3)(HCO3)2·H2O", "space_group": "Fmm2", "share_of_atoms": 0.578, "formation_energy_eV_per_atom": -0.915, "structure_is_from": "the Materials Project"}, {"formula": "H2O", "space_group": "R-3", "share_of_atoms": 0.281, "formation_energy_eV_per_atom": -1.067, "structure_is_from": "the Materials Project"}, {"formula": "C", "share_of_atoms": 0.078}, {"formula": "As", "share_of_atoms": 0.062}], "energy_above_that_mixture_meV_per_atom": 134}, "structure": {"cell": {"a": 5.545, "b": 8.994, "c": 10.78, "beta": 93.44}, "sites": [["C", "4e", 0.1441, 0.1219, 0.456], ["C", "4e", 0.2188, 0.5389, 0.9449], ["H", "4e", 0.038, 0.1606, 0.3739], ["H", "4e", 0.0761, 0.7488, 0.9347], ["H", "4e", 0.1013, 0.1218, 0.6466], ["H", "4e", 0.2452, 0.0081, 0.0694], ["H", "4e", 0.3021, 0.1934, 0.4699], ["H", "4e", 0.3203, 0.5554, 0.8627], ["H", "4e", 0.327, 0.5751, 0.0272], ["H", "4e", 0.4843, 0.7176, 0.7254], ["As", "4e", 0.4047, 0.5655, 0.3292], ["O", "4e", 0.2633, 0.6088, 0.456], ["O", "4e", 0.2839, 0.0747, 0.1429], ["O", "4e", 0.324, 0.0954, 0.7622], ["O", "4e", 0.355, 0.7014, 0.2179], ["N", "4e", 0.0062, 0.6399, 0.9353]], "relaxed_in": "r²SCAN+rVV10", "before_relaxation": {"source": "a measured one from the Crystallography Open Database", "space_group": "P2_1/c", "cell": {"a": 5.821, "b": 8.997, "c": 11.037, "beta": 95.13}, "sites": [["C", "4e", 0.1233, 0.1253, 0.4542], ["C", "4e", 0.1992, 0.5332, 0.9368], ["H", "4e", 0.0226, 0.1564, 0.384], ["H", "4e", 0.0527, 0.7328, 0.928], ["H", "4e", 0.0979, 0.1204, 0.6316], ["H", "4e", 0.2572, 0.0125, 0.0756], ["H", "4e", 0.2572, 0.19, 0.4607], ["H", "4e", 0.2713, 0.5409, 0.8612], ["H", "4e", 0.3131, 0.5603, 0.0027], ["H", "4e", 0.4733, 0.7376, 0.7324], ["As", "4e", 0.405, 0.564, 0.3267], ["O", "4e", 0.2595, 0.6093, 0.4437], ["O", "4e", 0.3023, 0.067, 0.1335], ["O", "4e", 0.3276, 0.0959, 0.7592], ["O", "4e", 0.3715, 0.6972, 0.216], ["N", "4e", 0.0005, 0.6391, 0.9342]]}}, "measured": ["Measured at an unlisted temperature: a = 5.821 Å, b = 8.997 Å, c = 11.037 Å and β = 95.13° (Wilkinson and Harrison, Acta Crystallographica E, 2006; COD 2211730). The relaxed volume is 6.8% smaller. In the measured cell, the relaxed fractional coordinates put every atom but H within 0.17 Å of its measured place, and every H within 0.32 Å. A measured place of H is often rough, above all where it was found with X-rays, which hardly see H and put it too near the atom that it is bonded to."], "notes_on_the_results": {"notes": ["DFT reaches this structure both by itself and after a learned potential has taken the relaxation's first steps. No distortion of lower symmetry was looked for, except any that an order of spins or orbitals brings, so the crystal may be unstable against one.", "Its volume ends 7% smaller than in the measured structure from which it began. The calculation leaves out thermal and zero-point expansion.", "The strongest bonds, judged by their lengths, form separate C₄H₁₂N₂ and H₂AsO₄ groups, and the shortest contact between those is H–O at 1.53 Å. That joins two of one kind of part, and not parts of different kinds. Between atoms other than H it is O–O at 2.55 Å.", "The formation energy is relative to graphite, H₂ molecules, grey As, O₂ molecules and N₂ molecules.", "The relaxed crystal is itself among the listed phases, and the Materials Project or the COD lists a sample in its space group.", "No moments survive from a start with parallel spins.", "The band gap is indirect, from a point near k = (0.34, 0, −0.38) to Γ. The least direct gap lies at Γ. Here k is in the reciprocal axes of the conventional cell."]}, "run_times": {"relaxation_and_ground_state": ["The learned potential PET-MAD, first guess at the structure, which DFT may not use (64 atoms): 21 s on 4 vCPUs (Intel Xeon).", "r²SCAN+rVV10 single point, 2 runs (64 atoms, 16 k-points, spin-polarised): 12 to 20 s each on 16 vCPUs.", "r²SCAN+rVV10 relaxation, 3 runs (64 atoms): from 15 s (12 k-points, 9 steps) to 24 s (84 k-points, 2 steps) on 16 vCPUs, summing to 59 s.", "r²SCAN+rVV10 single point with band energies, 2 runs (64 atoms, 24 k-points): 13 s (bands at 15 k-points) and 16 s (bands at 55 k-points) on 16 vCPUs (AMD EPYC).", "Together these used 33 vCPU-minutes."]}}